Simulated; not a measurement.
{"formula": "Sr3ZnSb2O9", "space_group": "P-3m1", "property": "dielectric response", "method": {"name": "r²SCAN perturbation theory, at 0 K", "program": "dft", "known_error": "In our tests against measurements, in r²SCAN, electronic permittivities of main-group and closed-shell compounds were typically 4% too high (65 crystals)."}, "notes": ["The indices and the reflectance, at normal incidence, hold well below the gap and above the vibrations, and the polarisability is by Clausius and Mossotti's relation. A single permittivity is a mean over directions, and the single index and the reflectance follow from the mean electronic permittivity. The principal indices are listed lowest first, and the birefringence is their spread.", "Tensors have x along a and y in the plane of a and b, and a Born tensor is that of the atom at its site's listed position, with a row for each direction of the field. An element's sites are numbered in the structure's order.", "The listed frequencies are harmonic, at Γ and transverse, with each degenerate set given once, and a negative one is imaginary. Stability away from Γ wasn't calculated.", "The values leave out spin–orbit coupling.", "The remaining notes are on the crystal's structure and ground state.", "The gap of an oxide of Zn, Cd, In or tetravalent Sn in r²SCAN is often half the real one."], "structure": {"cell": {"a": 5.648, "c": 6.961}, "sites": [["Sr", "1a", 0, 0, 0], ["Sr", "2d", "1/3", "2/3", 0.3504], ["Zn", "1b", 0, 0, 0.5], ["Sb", "2d", "1/3", "2/3", 0.8281], ["O", "3e", 0.5, 0, 0], ["O", "6i", 0.1691, 0.8309, 0.6753]], "relaxed_in": "r²SCAN", "starting_structure": "a calculated one, made by putting other elements into a structure from the Materials Project or the Crystallography Open Database and relaxing it with the learned potential PET-OMat"}, "values": {"static_permittivity": null, "electronic_permittivity": 4.01, "ionic_permittivity": null, "refractive_index": 2.0, "principal_refractive_indices": [1.996, 1.996, 2.017], "birefringence": 0.021, "reflectance_below_the_gap": 0.112, "electronic_polarisability_Å3_per_formula_unit": 23.0, "static_permittivity_tensor": null, "electronic_permittivity_tensor": [[3.98, 0, 0], [0, 3.98, 0], [0, 0, 4.07]], "born_charges_e": [{"site": "Sr1", "mean": 2.53, "tensor": [[2.59, 0, 0], [0, 2.59, 0], [0, 0, 2.43]]}, {"site": "Sr2", "mean": 2.56, "tensor": [[2.53, 0, 0], [0, 2.53, 0], [0, 0, 2.62]]}, {"site": "Zn", "mean": 2.65, "tensor": [[2.6, 0, 0], [0, 2.6, 0], [0, 0, 2.76]]}, {"site": "Sb", "mean": 4.73, "tensor": [[4.75, 0, 0], [0, 4.75, 0], [0, 0, 4.7]]}, {"site": "O1", "mean": -2.34, "tensor": [[-1.65, 0, 0], [0, -3.0, -1.03], [0, -1.11, -2.37]]}, {"site": "O2", "mean": -2.13, "tensor": [[-2.3, 0.29, -0.38], [0.29, -1.96, 0.22], [-0.38, 0.22, -2.12]]}], "infrared_active_frequencies_cm-1": [-92, 88, 91, 119, 126, 199, 204, 206, 277, 298, 363, 380, 575, 688, 692, 787], "permittivity_that_each_adds": null, "other_optical_frequencies_cm-1": [-102, 24, 87, 101, 117, 218, 258, 277, 353, 411, 635, 796], "highest_polar_longitudinal_frequency_cm-1": 791}, "ground_state": {"method": "r²SCAN", "program": "dft", "energy_above_hull_meV_per_atom": 21, "magnetic_order": "none"}, "notes_on_the_results": {"notes": ["The static permittivity is too unsure to count as a result. A vibration at Γ is imaginary, at 102i cm⁻¹, so in r²SCAN the crystal would distort, unless zero-point motion or heat holds it. The ions' response holds only at a minimum. Moving the atoms along the vibration at 102i cm⁻¹ would lower the space group to P321. From the electrons and the real vibrations alone, the static permittivity would be 29.6 in the plane of a and b and 26.4 along c, with a mean of 28.5.", "The lowest optical vibration's kinetic energy is 100% O, and the highest one's 95% O.", "By site, the lowest vibration's kinetic energy is 57% O2 and 43% O1.", "The structure's symmetry forbids piezoelectricity."]}, "run_times": {"this_property": ["r²SCAN DFPT Γ-point phonons, permittivity and Born charges with their ground state (15 atoms, 100 k-points, further k-points of its own for the field's response): 69 s on 16 vCPUs (Intel Xeon)."]}}